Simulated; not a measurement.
{"material": "PtZn on AlN(0001)", "family": "contacts to nitride semiconductors", "design": {"semiconductor": "AlN", "face": "(0001)", "contact": "PtZn"}, "name": "PtZn on AlN(0001)", "semiconductor": "AlN", "semiconductor_face": "(0001)", "contact": "PtZn", "contact_structure": "relaxed from COD 1522602", "contact_space_group": "P4/mmm", "spin": "none, so any magnetic order is left out", "terminating_element": null, "segregated_element": null, "method": "Periodic cells of alternating semiconductor and contact, each with two interfaces and its own orientation of the contact, which takes the strain. The learned potential PET-MAD chose each cell's endings and arrangement. Our DFT code then relaxed all but the semiconductor's middle in r²SCAN (PAW, 480 eV). A barrier joins r²SCAN's Fermi level to the bulk's HSE06 band edges through the electrostatic potential in that middle, with spin–orbit coupling in the valence edge. It is the named face's, and the interface energy is the mean of that face's and the opposite one's. The interface energy is against the bulk semiconductor and the strained contact, whose strain energy is the learned potential's, at the chemical potentials given, and against the pure element for any added atoms. A relaxation has settled once its forces are under 0.12 eV/Å and the next step promises under 0.03 eV, or once they are under 0.35 eV/Å and two steps have gained under 0.03 eV.", "check_against_measurements": {"summary": "This method failed its comparison with measurements on such contacts. Against published electron barriers of 13 contacts on GaN and AlN, it was 1.16 eV off (root mean square), though studies of n-type and p-type layers differ by more than that among themselves. Within one study, the difference between two contacts was 1.00 eV off, which is worse than the 0.42 eV of predicting none. AlGaN₂, BN, most compounds and interface energies are unchecked. That comparison came before the search was made to favour stoichiometric faces, and a rerun of most of its cases was still worse than predicting none. The calculated gaps of GaN and AlN are 3.15 and 5.61 eV, against a measured 3.43 (Liu et al., MRS Proceedings) and 6.02 (Physical Review B 82, 075208, 2010). So these values are this method's, and aren't known to be a real contact's.", "properties": {}}, "notes": ["on this polar face the barrier is rough, as the potential's slope in the semiconductor's middle is followed in a straight line to the face", "every interface is clean and at 0 K; the search lets the outer 3 to 4 Å of each crystal mix, which for a reactive metal can take up most or all of the contact, as that may be only 11 Å thick", "the search is short and can miss the lowest arrangement, and the barriers have no image lowering or band bending", "the k-mesh is shifted to leave out the zone's centre, so states at a band's very edge aren't sampled; a negative barrier means that the Fermi level lies in the band, and its size is rough", "VASP supplied the band edges' small steps from the k-mesh to the true extrema, and the spin–orbit shift", "the search could add or remove outer atoms, so the element that meets the contact needn't be the one that usually ends this face"], "electron_barrier_eV": 3.27, "hole_barrier_eV": 2.33, "hse06_band_gap_eV": 5.61, "interface_energy_J_per_m2": 1.83, "values_are": "means over the cells", "cells_without_a_result": 0, "barrier_standard_error_eV": 0.14, "barrier_standard_error_is": "from the 0.27 eV by which such a contact's cells usually scatter", "chemical_potentials_against_the_elements_eV": {"Al": -1.63, "N": -1.63, "Pt": -0.63, "Zn": -0.63}, "cells": [{"contact_face": "(110)", "contact_strains_percent": [2.5, 1.8], "area_angstrom2": 58.5, "formula": "Al68N63Pt29Zn28", "electron_barrier_eV": 3.2, "hole_barrier_eV": 2.41, "interface_energy_J_per_m2": 2.03, "rough_electron_barrier_at_the_opposite_face_eV": 2.49, "k_mesh": [4, 4, 1], "largest_force_eV_per_angstrom": 0.013, "relaxation_settled": true, "thickest_mixed_layer_angstrom": 0.0, "contact_atoms": 57, "contact_atoms_over_3.6_angstrom_from_the_semiconductors": 40, "structure_from_the_learned_potential": {"lattice_angstrom": [[-1.553, 8.069, 0.0], [-6.212, -5.38, 0.0], [2.796, 1.128, 38.501]], "species": ["Pt", "Pt", "Pt", "Zn", "Zn", "Zn", "Zn", "Pt", "Zn", "Pt", "Zn", "Zn", "Pt", "Zn", "Pt", "Pt", "Pt", "Al", "Al", "Al", "Al", "Al", "N", "N", "N", "N", "N", "N", "N", "Al", "Al", "Al", "Al", "Al", "Al", "Al", "N", "N", "N", "N", "N", "N", "N", "Al", "Al", "Al", "Al", "Al", "Al", "Al", "N", "N", "N", "N", "N", "N", "N", "Al", "Al", "Al", "Al", "Al", "Al", "Al", "N", "N", "N", "N", "N", "N", "N", "Al", "Al", "Al", "Al", "Al", "Al", "Al", "N", "N", "N", "N", "N", "N", "N", "Al", "Al", "Al", "Al", "Al", "Al", "Al", "N", "N", "N", "N", "N", "N", "N", "Al", "Al", "Al", "Al", "Al", "Al", "Al", "N", "N", "N", "N", "N", "N", "N", "Al", "Al", "Al", "Al", "Al", "Al", "Al", "N", "N", "N", "N", "N", "N", "N", "Al", "Al", "Al", "Al", "Al", "Al", "Al", "N", "N", "N", "N", "N", "N", "N", "Al", "Al", "Al", "Al", "Al", "Al", "Al", "Pt", "Pt", "Pt", "Pt", "Zn", "Zn", "Zn", "Zn", "Zn", "Zn", "Zn", "Zn", "Pt", "Pt", "Pt", "Pt", "Pt", "Zn", "Pt", "Zn", "Pt", "Zn", "Pt", "Zn", "Pt", "Zn", "Pt", "Zn", "Pt", "Zn", "Pt", "Zn", "Pt", "Zn", "Pt", "Zn", "Pt", "Zn", "Pt", "Zn"], "cartesian_positions_angstrom": [[-4.899, -3.009, -16.073], [-5.606, 1.058, -16.011], [-2.868, 5.747, -15.999], [-0.021, 0.014, -16.019], [-3.444, -0.608, -15.988], [-4.193, 3.38, -15.989], [-6.996, -1.302, -15.977], [-2.061, 1.712, -15.928], [-4.682, 5.384, -14.267], [-6.062, 2.991, -14.059], [-3.799, 1.399, -14.054], [-6.573, -3.257, -14.029], [-5.216, -0.862, -14.013], [-7.279, 0.665, -13.996], [-1.599, -0.434, -13.725], [-2.433, 3.758, -13.626], [-4.588, -2.891, -12.232], [-4.508, 3.131, -12.179], [-3.505, -0.461, -12.162], [-3.144, 5.567, -12.141], [-6.118, -5.058, -12.129], [-6.745, -1.553, -11.786], [-6.282, -0.124, -10.346], [-4.623, 2.682, -10.349], [-3.166, -0.008, -10.337], [-7.767, 2.691, -10.292], [-1.47, 2.785, -10.285], [-3.103, 5.418, -10.258], [-4.652, -2.698, -10.077], [-3.042, 1.818, -9.78], [-6.2, 1.717, -9.776], [-1.581, -0.863, -9.674], [-4.655, 4.479, -9.646], [-4.701, -0.895, -9.619], [-6.213, -3.578, -9.617], [-1.598, 4.513, -9.544], [-6.204, 1.773, -7.856], [-3.088, 1.794, -7.853], [-1.56, -0.889, -7.794], [-4.642, 4.471, -7.765], [-4.664, -0.882, -7.748], [-6.221, -3.599, -7.743], [-1.57, 4.497, -7.704], [-4.65, 2.67, -7.204], [-7.752, 2.675, -7.182], [-3.105, 0.018, -7.176], [-4.656, -2.695, -7.168], [-1.561, 2.681, -7.158], [-6.211, 0.011, -7.148], [-3.124, 5.394, -7.136], [-4.658, -2.692, -5.276], [-6.211, 0.004, -5.268], [-3.102, 0.006, -5.286], [-4.659, 2.68, -5.302], [0.006, -0.01, -5.289], [-1.559, 2.686, -5.272], [-3.113, 5.386, -5.261], [-6.212, -3.591, -4.68], [-1.555, 4.483, -4.674], [-4.655, -0.897, -4.677], [-6.209, 1.793, -4.67], [-1.552, -0.892, -4.671], [-3.109, 1.793, -4.671], [-4.663, 4.476, -4.677], [-6.212, -3.586, -2.781], [-1.553, 4.483, -2.781], [-4.659, -0.897, -2.781], [-6.212, 1.793, -2.781], [-1.553, -0.897, -2.781], [-3.106, 1.793, -2.781], [-4.659, 4.483, -2.781], [-4.659, -2.69, -2.193], [-6.212, 0.0, -2.193], [-3.106, 0.0, -2.193], [-4.659, 2.69, -2.193], [0.0, 0.0, -2.193], [-1.553, 2.69, -2.193], [-3.106, 5.38, -2.193], [-4.659, -2.69, -0.294], [-6.212, 0.0, -0.294], [-3.106, 0.0, -0.294], [-4.659, 2.69, -0.294], [0.0, 0.0, -0.294], [-1.553, 2.69, -0.294], [-3.106, 5.38, -0.294], [-6.212, -3.586, 0.294], [-1.553, 4.483, 0.294], [-4.659, -0.897, 0.294], [-6.212, 1.793, 0.294], [-1.553, -0.897, 0.294], [-3.106, 1.793, 0.294], [-4.659, 4.483, 0.294], [-6.212, -3.586, 2.193], [-1.553, 4.483, 2.193], [-4.659, -0.897, 2.193], [-6.212, 1.793, 2.193], [-1.553, -0.897, 2.193], [-3.106, 1.793, 2.193], [-4.659, 4.483, 2.193], [-4.659, -2.69, 2.781], [-6.212, 0.0, 2.781], [-3.106, 0.0, 2.781], [-4.659, 2.69, 2.781], [0.0, 0.0, 2.781], [-1.553, 2.69, 2.781], [-3.106, 5.38, 2.781], [-4.657, -2.691, 4.686], [-6.216, -0.0, 4.684], [-3.11, 0.002, 4.688], [-4.656, 2.69, 4.684], [0.0, 0.002, 4.688], [-1.549, 2.691, 4.684], [-3.106, 5.376, 4.684], [-6.21, -3.582, 5.271], [-1.556, 4.48, 5.271], [-4.666, -0.898, 5.263], [-6.208, 1.794, 5.261], [-1.556, -0.9, 5.258], [-3.1, 1.8, 5.268], [-4.658, 4.481, 5.272], [-1.563, -0.901, 7.16], [-6.204, 1.796, 7.166], [-4.676, -0.897, 7.171], [-3.09, 1.805, 7.18], [-6.202, -3.58, 7.186], [-1.559, 4.478, 7.185], [-4.655, 4.477, 7.186], [-3.122, 0.004, 7.712], [-1.558, 8.063, 7.716], [-6.228, 0.009, 7.749], [-3.106, 5.382, 7.761], [-4.643, -2.686, 7.763], [-4.65, 2.682, 7.762], [-1.535, 2.693, 7.784], [-0.032, -0.021, 9.613], [-3.169, 0.007, 9.612], [-6.264, 0.037, 9.67], [-3.107, 5.406, 9.683], [-4.612, -2.68, 9.694], [-4.634, 2.655, 9.694], [-1.494, 2.677, 9.743], [-1.618, -0.85, 10.23], [-4.715, -0.865, 10.258], [-6.119, -3.652, 10.284], [-6.246, 1.84, 10.296], [-3.054, 1.762, 10.309], [-4.617, 4.437, 10.336], [-1.577, 4.489, 10.364], [-6.673, 3.47, 12.534], [-2.356, 0.176, 12.537], [-3.22, 4.172, 12.589], [-5.898, -0.51, 12.576], [-1.078, 2.522, 12.646], [-3.794, -2.191, 12.671], [-4.554, 1.825, 12.683], [-1.85, 6.54, 12.696], [-0.674, 0.491, 14.565], [-4.153, -0.178, 14.577], [-4.969, 3.846, 14.588], [-1.452, 4.526, 14.598], [-5.544, -2.546, 14.593], [-3.606, 6.201, 14.612], [-2.81, 2.171, 14.619], [-6.299, 1.486, 14.632], [-3.208, 4.19, 16.566], [-1.844, 6.541, 16.577], [-2.422, 0.148, 16.567], [-1.069, 2.506, 16.578], [-6.705, 3.514, 16.566], [-3.793, -2.202, 16.58], [-5.911, -0.53, 16.577], [-4.555, 1.835, 16.59], [-2.802, 2.172, 18.552], [-1.455, 4.526, 18.548], [-3.585, 6.204, 18.549], [-0.687, 0.486, 18.549], [-6.311, 1.496, 18.555], [-4.948, 3.852, 18.545], [-5.543, -2.543, 18.55], [-4.162, -0.18, 18.549], [-2.422, 0.165, 20.538], [-1.05, 2.512, 20.542], [-3.192, 4.177, 20.523], [-1.844, 6.539, 20.531], [-5.911, -0.525, 20.537], [-4.55, 1.834, 20.512], [-6.705, 3.515, 20.527], [-3.804, -2.201, 20.487]]}, "structure_relaxed_in_r2scan": {"lattice_angstrom": [[-1.553, 8.069, 0.0], [-6.212, -5.38, 0.0], [2.804, 1.139, 38.441]], "species": ["Pt", "Pt", "Pt", "Zn", "Zn", "Zn", "Zn", "Pt", "Zn", "Pt", "Zn", "Zn", "Pt", "Zn", "Pt", "Pt", "Pt", "Al", "Al", "Al", "Al", "Al", "N", "N", "N", "N", "N", "N", "N", "Al", "Al", "Al", "Al", "Al", "Al", "Al", "N", "N", "N", "N", "N", "N", "N", "Al", "Al", "Al", "Al", "Al", "Al", "Al", "N", "N", "N", "N", "N", "N", "N", "Al", "Al", "Al", "Al", "Al", "Al", "Al", "N", "N", "N", "N", "N", "N", "N", "Al", "Al", "Al", "Al", "Al", "Al", "Al", "N", "N", "N", "N", "N", "N", "N", "Al", "Al", "Al", "Al", "Al", "Al", "Al", "N", "N", "N", "N", "N", "N", "N", "Al", "Al", "Al", "Al", "Al", "Al", "Al", "N", "N", "N", "N", "N", "N", "N", "Al", "Al", "Al", "Al", "Al", "Al", "Al", "N", "N", "N", "N", "N", "N", "N", "Al", "Al", "Al", "Al", "Al", "Al", "Al", "N", "N", "N", "N", "N", "N", "N", "Al", "Al", "Al", "Al", "Al", "Al", "Al", "Pt", "Pt", "Pt", "Pt", "Zn", "Zn", "Zn", "Zn", "Zn", "Zn", "Zn", "Zn", "Pt", "Pt", "Pt", "Pt", "Pt", "Zn", "Pt", "Zn", "Pt", "Zn", "Pt", "Zn", "Pt", "Zn", "Pt", "Zn", "Pt", "Zn", "Pt", "Zn", "Pt", "Zn", "Pt", "Zn", "Pt", "Zn", "Pt", "Zn"], "cartesian_positions_angstrom": [[-4.937, -3.017, -16.029], [-5.628, 1.051, -15.974], [-2.874, 5.741, -15.968], [-0.03, -0.001, -16.0], [-3.45, -0.621, -15.963], [-4.185, 3.372, -15.968], [-7.01, -1.305, -15.937], [-2.042, 1.705, -15.862], [-4.7, 5.378, -14.266], [-6.074, 2.982, -14.026], [-3.817, 1.398, -14.041], [-6.561, -3.248, -13.978], [-5.22, -0.85, -13.984], [-7.301, 0.65, -13.978], [-1.597, -0.43, -13.705], [-2.432, 3.742, -13.606], [-4.572, -2.863, -12.2], [-4.525, 3.138, -12.166], [-3.487, -0.454, -12.153], [-3.187, 5.543, -12.129], [-6.131, -5.057, -12.115], [-6.785, -1.579, -11.787], [-6.286, -0.121, -10.321], [-4.623, 2.689, -10.331], [-3.172, -0.007, -10.323], [-7.766, 2.702, -10.276], [-1.468, 2.786, -10.252], [-3.105, 5.422, -10.236], [-4.648, -2.699, -10.03], [-3.043, 1.82, -9.782], [-6.199, 1.719, -9.779], [-1.582, -0.861, -9.678], [-4.653, 4.483, -9.641], [-4.706, -0.896, -9.62], [-6.208, -3.574, -9.61], [-1.6, 4.52, -9.537], [-6.204, 1.778, -7.838], [-3.089, 1.794, -7.836], [-1.56, -0.886, -7.781], [-4.638, 4.47, -7.745], [-4.662, -0.88, -7.731], [-6.221, -3.599, -7.723], [-1.568, 4.499, -7.685], [-4.649, 2.671, -7.205], [-7.752, 2.676, -7.183], [-3.104, 0.02, -7.178], [-4.654, -2.694, -7.179], [-1.562, 2.682, -7.16], [-6.209, 0.014, -7.152], [-3.122, 5.397, -7.137], [-4.657, -2.69, -5.275], [-6.21, 0.006, -5.262], [-3.101, 0.008, -5.278], [-4.658, 2.681, -5.293], [0.008, -0.01, -5.281], [-1.559, 2.687, -5.265], [-3.113, 5.389, -5.254], [-6.211, -3.589, -4.686], [-1.555, 4.485, -4.679], [-4.654, -0.897, -4.682], [-6.208, 1.793, -4.674], [-1.551, -0.89, -4.674], [-3.108, 1.794, -4.674], [-4.663, 4.478, -4.682], [-6.212, -3.586, -2.781], [-1.553, 4.483, -2.781], [-4.659, -0.897, -2.781], [-6.212, 1.793, -2.781], [-1.553, -0.897, -2.781], [-3.106, 1.793, -2.781], [-4.659, 4.483, -2.781], [-4.659, -2.69, -2.193], [-6.212, 0.0, -2.193], [-3.106, 0.0, -2.193], [-4.659, 2.69, -2.193], [0.0, 0.0, -2.193], [-1.553, 2.69, -2.193], [-3.106, 5.38, -2.193], [-4.659, -2.69, -0.294], [-6.212, 0.0, -0.294], [-3.106, 0.0, -0.294], [-4.659, 2.69, -0.294], [0.0, 0.0, -0.294], [-1.553, 2.69, -0.294], [-3.106, 5.38, -0.294], [-6.212, -3.586, 0.294], [-1.553, 4.483, 0.294], [-4.659, -0.897, 0.294], [-6.212, 1.793, 0.294], [-1.553, -0.897, 0.294], [-3.106, 1.793, 0.294], [-4.659, 4.483, 0.294], [-6.212, -3.586, 2.193], [-1.553, 4.483, 2.193], [-4.659, -0.897, 2.193], [-6.212, 1.793, 2.193], [-1.553, -0.897, 2.193], [-3.106, 1.793, 2.193], [-4.659, 4.483, 2.193], [-4.659, -2.69, 2.781], [-6.212, 0.0, 2.781], [-3.106, 0.0, 2.781], [-4.659, 2.69, 2.781], [0.0, 0.0, 2.781], [-1.553, 2.69, 2.781], [-3.106, 5.38, 2.781], [-4.656, -2.692, 4.678], [-6.217, -0.002, 4.678], [-3.111, 0.002, 4.68], [-4.656, 2.689, 4.678], [0.001, 0.001, 4.681], [-1.549, 2.689, 4.677], [-3.107, 5.374, 4.677], [-6.209, -3.582, 5.277], [-1.556, 4.479, 5.279], [-4.667, -0.9, 5.27], [-6.207, 1.792, 5.268], [-1.557, -0.901, 5.26], [-3.1, 1.798, 5.274], [-4.658, 4.48, 5.28], [-1.565, -0.901, 7.149], [-6.205, 1.793, 7.164], [-4.68, -0.901, 7.166], [-3.09, 1.802, 7.174], [-6.202, -3.582, 7.179], [-1.559, 4.475, 7.181], [-4.656, 4.474, 7.181], [-3.123, 0.0, 7.726], [-1.561, 8.061, 7.726], [-6.23, 0.005, 7.767], [-3.108, 5.383, 7.773], [-4.643, -2.69, 7.783], [-4.649, 2.679, 7.777], [-1.536, 2.687, 7.798], [-0.039, -0.023, 9.602], [-3.177, 0.001, 9.602], [-6.272, 0.036, 9.673], [-3.112, 5.414, 9.667], [-4.616, -2.685, 9.694], [-4.634, 2.653, 9.691], [-1.501, 2.671, 9.73], [-1.624, -0.845, 10.241], [-4.723, -0.875, 10.272], [-6.122, -3.66, 10.299], [-6.251, 1.844, 10.283], [-3.057, 1.75, 10.313], [-4.608, 4.437, 10.354], [-1.597, 4.48, 10.368], [-6.682, 3.446, 12.536], [-2.346, 0.186, 12.567], [-3.222, 4.17, 12.591], [-5.886, -0.498, 12.604], [-1.065, 2.523, 12.662], [-3.789, -2.191, 12.678], [-4.539, 1.831, 12.709], [-1.861, 6.537, 12.715], [-0.66, 0.488, 14.582], [-4.154, -0.169, 14.577], [-4.965, 3.852, 14.593], [-1.459, 4.537, 14.601], [-5.536, -2.54, 14.608], [-3.61, 6.213, 14.643], [-2.792, 2.175, 14.64], [-6.295, 1.496, 14.65], [-3.203, 4.196, 16.578], [-1.841, 6.549, 16.574], [-2.424, 0.16, 16.573], [-1.069, 2.514, 16.581], [-6.704, 3.526, 16.578], [-3.788, -2.196, 16.582], [-5.907, -0.522, 16.585], [-4.549, 1.839, 16.586], [-2.802, 2.181, 18.552], [-1.452, 4.53, 18.54], [-3.576, 6.211, 18.543], [-0.694, 0.489, 18.538], [-6.306, 1.508, 18.55], [-4.941, 3.862, 18.53], [-5.545, -2.537, 18.541], [-4.152, -0.178, 18.535], [-2.423, 0.172, 20.527], [-1.044, 2.514, 20.536], [-3.189, 4.184, 20.511], [-1.843, 6.541, 20.516], [-5.898, -0.525, 20.515], [-4.551, 1.835, 20.489], [-6.708, 3.532, 20.502], [-3.807, -2.196, 20.456]]}}, {"contact_face": "(101)", "contact_strains_percent": [3.6, -5.8], "area_angstrom2": 25.1, "formula": "Al27N27Pt10Zn13", "electron_barrier_eV": 3.08, "hole_barrier_eV": 2.53, "interface_energy_J_per_m2": 1.76, "rough_electron_barrier_at_the_opposite_face_eV": 2.78, "k_mesh": [6, 6, 1], "largest_force_eV_per_angstrom": 0.107, "relaxation_settled": true, "thickest_mixed_layer_angstrom": 0.0, "contact_atoms": 23, "contact_atoms_over_3.6_angstrom_from_the_semiconductors": 16, "structure_from_the_learned_potential": {"lattice_angstrom": [[0.0, 5.38, 0.0], [-4.659, -2.69, 0.0], [-1.3, -3.514, 36.105]], "species": ["Zn", "Zn", "Pt", "Pt", "Zn", "Zn", "Zn", "N", "N", "N", "Al", "Al", "Al", "N", "N", "N", "Al", "Al", "Al", "N", "N", "N", "Al", "Al", "Al", "N", "N", "N", "Al", "Al", "Al", "N", "N", "N", "Al", "Al", "Al", "N", "N", "N", "Al", "Al", "Al", "N", "N", "N", "Al", "Al", "Al", "N", "N", "N", "Al", "Al", "Al", "N", "N", "N", "Al", "Al", "Al", "Pt", "Pt", "Zn", "Zn", "Pt", "Pt", "Zn", "Zn", "Zn", "Zn", "Pt", "Pt", "Zn", "Zn", "Pt", "Pt"], "cartesian_positions_angstrom": [[-1.139, 1.956, -14.516], [-3.553, 0.76, -14.493], [-1.199, -0.68, -14.11], [-3.485, -1.998, -14.106], [-1.66, 2.855, -12.228], [-3.014, -0.177, -12.238], [-0.018, -0.0, -12.076], [-1.556, 2.689, -10.283], [-3.103, -0.008, -10.289], [-0.002, 5.376, -10.183], [-0.001, 1.805, -9.667], [-3.095, 1.779, -9.669], [-1.562, 4.475, -9.645], [-0.0, 1.801, -7.779], [-3.098, 1.786, -7.779], [-1.561, -0.902, -7.767], [-4.657, -2.69, -7.182], [-1.553, 2.686, -7.163], [-3.108, -0.0, -7.161], [-3.106, -0.001, -5.272], [0.001, -0.0, -5.285], [-1.554, 2.687, -5.273], [-0.0, 1.791, -4.676], [-1.552, 4.482, -4.678], [-3.108, 1.793, -4.676], [0.0, 1.793, -2.781], [-1.553, 4.483, -2.781], [-3.106, 1.793, -2.781], [-3.106, 0.0, -2.193], [0.0, 0.0, -2.193], [-1.553, 2.69, -2.193], [-3.106, 0.0, -0.294], [0.0, 0.0, -0.294], [-1.553, 2.69, -0.294], [0.0, 1.793, 0.294], [-1.553, 4.483, 0.294], [-3.106, 1.793, 0.294], [0.0, 1.793, 2.193], [-1.553, 4.483, 2.193], [-3.106, 1.793, 2.193], [-3.106, 0.0, 2.781], [0.0, 0.0, 2.781], [-1.553, 2.69, 2.781], [-3.106, -0.0, 4.693], [-0.0, 0.0, 4.682], [-1.553, 2.69, 4.682], [-0.006, 1.79, 5.265], [-1.548, 4.482, 5.265], [-3.106, 1.799, 5.264], [-3.102, 1.802, 7.174], [-0.014, 1.786, 7.176], [-1.544, 4.485, 7.177], [-3.114, -0.002, 7.712], [-1.554, 2.699, 7.762], [-4.65, 2.688, 7.765], [-3.131, -0.012, 9.601], [-1.559, 2.724, 9.702], [-4.63, 2.67, 9.711], [-1.586, -0.832, 10.256], [-3.059, 1.729, 10.28], [-0.007, 1.797, 10.309], [-2.109, 0.531, 12.534], [-4.411, -0.845, 12.781], [-2.077, 3.197, 12.808], [-4.439, 1.862, 12.812], [-1.151, 4.28, 15.024], [-3.47, 2.92, 15.037], [-1.155, 1.568, 15.018], [-3.462, 0.239, 15.028], [-2.562, -1.35, 17.25], [-0.229, -0.002, 17.254], [-2.562, 1.346, 17.281], [-0.241, 2.705, 17.282], [-1.59, 2.349, 19.567], [-3.929, 1.026, 19.58], [-1.613, -0.306, 19.462], [-3.938, -1.642, 19.461]]}, "structure_relaxed_in_r2scan": {"lattice_angstrom": [[0.0, 5.38, 0.0], [-4.659, -2.69, 0.0], [-1.293, -3.553, 36.074]], "species": ["Zn", "Zn", "Pt", "Pt", "Zn", "Zn", "Zn", "N", "N", "N", "Al", "Al", "Al", "N", "N", "N", "Al", "Al", "Al", "N", "N", "N", "Al", "Al", "Al", "N", "N", "N", "Al", "Al", "Al", "N", "N", "N", "Al", "Al", "Al", "N", "N", "N", "Al", "Al", "Al", "N", "N", "N", "Al", "Al", "Al", "N", "N", "N", "Al", "Al", "Al", "N", "N", "N", "Al", "Al", "Al", "Pt", "Pt", "Zn", "Zn", "Pt", "Pt", "Zn", "Zn", "Zn", "Zn", "Pt", "Pt", "Zn", "Zn", "Pt", "Pt"], "cartesian_positions_angstrom": [[-1.14, 1.944, -14.497], [-3.55, 0.743, -14.49], [-1.187, -0.704, -14.072], [-3.473, -2.023, -14.07], [-1.64, 2.863, -12.221], [-3.025, -0.198, -12.237], [-0.018, 0.009, -12.059], [-1.555, 2.694, -10.26], [-3.104, -0.004, -10.272], [-0.003, 5.381, -10.153], [-0.002, 1.811, -9.668], [-3.094, 1.783, -9.673], [-1.564, 4.479, -9.649], [-0.0, 1.804, -7.761], [-3.098, 1.786, -7.764], [-1.562, -0.9, -7.751], [-4.657, -2.689, -7.188], [-1.554, 2.688, -7.166], [-3.108, 0.001, -7.163], [-3.107, 0.0, -5.265], [0.001, 0.0, -5.278], [-1.554, 2.689, -5.266], [-0.0, 1.791, -4.682], [-1.551, 4.484, -4.683], [-3.108, 1.794, -4.681], [0.0, 1.793, -2.781], [-1.553, 4.483, -2.781], [-3.106, 1.793, -2.781], [-3.106, 0.0, -2.193], [0.0, 0.0, -2.193], [-1.553, 2.69, -2.193], [-3.106, 0.0, -0.294], [0.0, 0.0, -0.294], [-1.553, 2.69, -0.294], [0.0, 1.793, 0.294], [-1.553, 4.483, 0.294], [-3.106, 1.793, 0.294], [0.0, 1.793, 2.193], [-1.553, 4.483, 2.193], [-3.106, 1.793, 2.193], [-3.106, 0.0, 2.781], [0.0, 0.0, 2.781], [-1.553, 2.69, 2.781], [-3.106, 0.001, 4.687], [0.002, 0.0, 4.675], [-1.552, 2.693, 4.676], [-0.006, 1.79, 5.273], [-1.545, 4.484, 5.275], [-3.103, 1.801, 5.274], [-3.099, 1.806, 7.171], [-0.013, 1.787, 7.17], [-1.539, 4.487, 7.173], [-3.113, -0.001, 7.724], [-1.549, 2.702, 7.786], [-4.646, 2.691, 7.791], [-3.135, -0.014, 9.585], [-1.551, 2.728, 9.704], [-4.624, 2.679, 9.717], [-1.585, -0.818, 10.261], [-3.049, 1.725, 10.283], [0.002, 1.807, 10.343], [-2.108, 0.553, 12.526], [-4.412, -0.808, 12.81], [-2.09, 3.209, 12.784], [-4.448, 1.879, 12.786], [-1.162, 4.275, 14.999], [-3.479, 2.915, 15.01], [-1.165, 1.564, 15.033], [-3.467, 0.246, 15.061], [-2.58, -1.349, 17.215], [-0.245, -0.012, 17.222], [-2.582, 1.356, 17.298], [-0.261, 2.703, 17.288], [-1.58, 2.302, 19.593], [-3.928, 0.984, 19.59], [-1.623, -0.347, 19.433], [-3.944, -1.68, 19.426]]}}, {"contact_face": "(001)", "contact_strains_percent": [-4.8, -5.8], "area_angstrom2": 58.5, "formula": "Al62N56Pt32Zn24", "electron_barrier_eV": 3.63, "hole_barrier_eV": 1.98, "interface_energy_J_per_m2": 1.6, "rough_electron_barrier_at_the_opposite_face_eV": 1.71, "k_mesh": [6, 4, 1], "largest_force_eV_per_angstrom": 0.077, "relaxation_settled": true, "thickest_mixed_layer_angstrom": 0.0, "contact_atoms": 56, "contact_atoms_over_3.6_angstrom_from_the_semiconductors": 35, "structure_from_the_learned_potential": {"lattice_angstrom": [[0.0, 5.38, 0.0], [-10.871, -2.69, 0.0], [-3.876, 0.146, 34.98]], "species": ["Zn", "Zn", "Zn", "Zn", "Zn", "Zn", "Zn", "Zn", "Pt", "Pt", "Pt", "Pt", "Pt", "Pt", "Pt", "Pt", "Al", "Al", "Al", "Al", "Al", "Al", "N", "N", "N", "N", "N", "N", "N", "Al", "Al", "Al", "Al", "Al", "Al", "Al", "N", "N", "N", "N", "N", "N", "N", "Al", "Al", "Al", "Al", "Al", "Al", "Al", "N", "N", "N", "N", "N", "N", "N", "Al", "Al", "Al", "Al", "Al", "Al", "Al", "N", "N", "N", "N", "N", "N", "N", "Al", "Al", "Al", "Al", "Al", "Al", "Al", "N", "N", "N", "N", "N", "N", "N", "Al", "Al", "Al", "Al", "Al", "Al", "Al", "N", "N", "N", "N", "N", "N", "N", "Al", "Al", "Al", "Al", "Al", "Al", "Al", "N", "N", "N", "N", "N", "N", "N", "Al", "Al", "Al", "Al", "Al", "Al", "Al", "N", "N", "N", "N", "N", "N", "N", "Al", "Al", "Al", "Al", "Al", "Al", "Al", "Pt", "Pt", "Pt", "Pt", "Pt", "Pt", "Pt", "Pt", "Zn", "Zn", "Zn", "Zn", "Zn", "Zn", "Zn", "Zn", "Pt", "Pt", "Pt", "Pt", "Pt", "Pt", "Pt", "Pt", "Zn", "Zn", "Zn", "Zn", "Zn", "Zn", "Zn", "Zn", "Pt", "Pt", "Pt", "Pt", "Pt", "Pt", "Pt", "Pt"], "cartesian_positions_angstrom": [[-10.1, 1.762, -13.238], [-10.09, -0.927, -13.238], [-7.337, -0.938, -13.203], [-1.981, 4.442, -13.203], [-7.357, 1.76, -13.176], [-1.963, 1.76, -13.174], [-4.66, 1.752, -13.143], [-4.659, -0.94, -13.101], [-8.715, 0.406, -11.364], [-0.602, 0.406, -11.363], [-0.589, 3.118, -11.32], [-8.728, 3.117, -11.323], [-3.295, 0.428, -11.152], [-6.023, 0.428, -11.148], [-6.035, 3.055, -11.152], [-3.283, 3.056, -11.152], [-1.816, 4.469, -9.671], [-7.504, -0.912, -9.671], [-4.659, -0.98, -9.633], [-9.726, 1.729, -9.666], [-10.462, -0.96, -9.666], [-4.658, 1.703, -9.354], [-6.075, 1.802, -7.787], [-3.243, 1.802, -7.786], [-7.725, -0.895, -7.814], [-1.593, 4.485, -7.814], [-10.842, -0.914, -7.825], [-9.346, 1.777, -7.825], [-4.658, -0.895, -7.751], [-7.7, 2.653, -7.26], [-1.618, 2.653, -7.261], [-3.128, 0.041, -7.152], [-6.19, 0.041, -7.153], [-9.296, -0.013, -7.161], [-0.022, 5.366, -7.161], [-4.659, 2.738, -7.003], [-9.313, -0.007, -5.295], [-6.214, 0.002, -5.278], [-7.763, 2.678, -5.345], [-3.104, 0.002, -5.277], [-4.659, 2.712, -5.181], [-0.006, -0.007, -5.295], [-1.556, 2.678, -5.345], [-0.008, 1.793, -4.678], [-7.761, -0.912, -4.675], [-9.311, 1.793, -4.678], [-4.66, -0.873, -4.635], [-6.225, 1.794, -4.656], [-1.558, 4.467, -4.675], [-3.094, 1.794, -4.656], [0.0, 1.793, -2.781], [-7.765, -0.897, -2.781], [-9.318, 1.793, -2.781], [-4.659, -0.897, -2.781], [-6.212, 1.793, -2.781], [-1.553, 4.483, -2.781], [-3.106, 1.793, -2.781], [-9.318, 0.0, -2.193], [-6.212, 0.0, -2.193], [-7.765, 2.69, -2.193], [-3.106, 0.0, -2.193], [-4.659, 2.69, -2.193], [0.0, 0.0, -2.193], [-1.553, 2.69, -2.193], [-9.318, 0.0, -0.294], [-6.212, 0.0, -0.294], [-7.765, 2.69, -0.294], [-3.106, 0.0, -0.294], [-4.659, 2.69, -0.294], [0.0, 0.0, -0.294], [-1.553, 2.69, -0.294], [0.0, 1.793, 0.294], [-7.765, -0.897, 0.294], [-9.318, 1.793, 0.294], [-4.659, -0.897, 0.294], [-6.212, 1.793, 0.294], [-1.553, 4.483, 0.294], [-3.106, 1.793, 0.294], [0.0, 1.793, 2.193], [-7.765, -0.897, 2.193], [-9.318, 1.793, 2.193], [-4.659, -0.897, 2.193], [-6.212, 1.793, 2.193], [-1.553, 4.483, 2.193], [-3.106, 1.793, 2.193], [-9.318, 0.0, 2.781], [-6.212, 0.0, 2.781], [-7.765, 2.69, 2.781], [-3.106, 0.0, 2.781], [-4.659, 2.69, 2.781], [0.0, 0.0, 2.781], [-1.553, 2.69, 2.781], [-9.318, 0.0, 4.681], [-6.212, 0.0, 4.682], [-7.764, 2.69, 4.681], [-3.106, 0.0, 4.683], [-4.659, 2.69, 4.68], [-0.0, 0.0, 4.682], [-1.553, 2.69, 4.679], [-0.002, 1.795, 5.27], [-7.766, -0.897, 5.271], [-9.317, 1.793, 5.271], [-4.659, -0.898, 5.272], [-6.211, 1.795, 5.27], [-1.553, 4.482, 5.272], [-3.106, 1.795, 5.27], [-3.106, 1.798, 7.172], [-7.767, -0.896, 7.174], [-0.003, 1.797, 7.172], [-9.315, 1.794, 7.174], [-6.209, 1.797, 7.172], [-1.552, 4.481, 7.177], [-4.66, -0.898, 7.177], [-3.106, 0.006, 7.75], [-10.868, -2.685, 7.753], [-6.214, 0.005, 7.752], [-9.322, 0.0, 7.759], [-7.761, 2.69, 7.76], [-1.555, 2.688, 7.769], [-4.656, 2.688, 7.769], [-3.106, 0.003, 9.656], [-6.214, 0.002, 9.661], [-10.87, -2.688, 9.662], [-9.321, -0.005, 9.674], [-7.763, 2.684, 9.675], [-1.556, 2.682, 9.692], [-4.657, 2.682, 9.692], [-4.661, -0.877, 10.277], [-1.553, 4.503, 10.277], [-7.768, -0.888, 10.302], [-9.317, 1.802, 10.303], [-0.006, 1.788, 10.351], [-6.208, 1.787, 10.353], [-3.107, 1.778, 10.376], [-1.749, 0.625, 12.522], [-4.475, 0.629, 12.522], [-9.897, -2.109, 12.541], [-7.195, 0.581, 12.543], [-7.176, 3.265, 12.54], [-9.913, 0.576, 12.542], [-1.755, 3.297, 12.553], [-4.463, 3.301, 12.552], [-3.108, -0.763, 14.353], [-0.382, 4.601, 14.362], [-5.834, -0.778, 14.363], [-8.534, 1.902, 14.38], [-8.553, -0.789, 14.379], [-0.396, 1.914, 14.391], [-5.821, 1.917, 14.391], [-3.109, 1.927, 14.394], [-7.182, 3.246, 16.246], [-9.898, -2.137, 16.238], [-1.745, 0.557, 16.225], [-4.464, 0.558, 16.223], [-7.181, 0.553, 16.237], [-9.897, 0.555, 16.244], [-1.744, 3.254, 16.243], [-4.464, 3.254, 16.245], [-5.83, 1.901, 18.09], [-8.538, 1.9, 18.095], [-0.376, 4.594, 18.092], [-3.104, 4.599, 18.086], [-5.83, -0.783, 18.092], [-8.54, -0.789, 18.097], [-0.38, 1.902, 18.088], [-3.104, 1.904, 18.082], [-7.188, 3.244, 19.968], [-9.885, -2.136, 19.968], [-1.733, 0.558, 19.932], [-4.469, 0.561, 19.934], [-7.188, 0.554, 19.97], [-9.885, 0.553, 19.969], [-1.733, 3.25, 19.934], [-4.469, 3.248, 19.932]]}, "structure_relaxed_in_r2scan": {"lattice_angstrom": [[0.0, 5.38, 0.0], [-10.871, -2.69, 0.0], [-3.874, 0.177, 35.024]], "species": ["Zn", "Zn", "Zn", "Zn", "Zn", "Zn", "Zn", "Zn", "Pt", "Pt", "Pt", "Pt", "Pt", "Pt", "Pt", "Pt", "Al", "Al", "Al", "Al", "Al", "Al", "N", "N", "N", "N", "N", "N", "N", "Al", "Al", "Al", "Al", "Al", "Al", "Al", "N", "N", "N", "N", "N", "N", "N", "Al", "Al", "Al", "Al", "Al", "Al", "Al", "N", "N", "N", "N", "N", "N", "N", "Al", "Al", "Al", "Al", "Al", "Al", "Al", "N", "N", "N", "N", "N", "N", "N", "Al", "Al", "Al", "Al", "Al", "Al", "Al", "N", "N", "N", "N", "N", "N", "N", "Al", "Al", "Al", "Al", "Al", "Al", "Al", "N", "N", "N", "N", "N", "N", "N", "Al", "Al", "Al", "Al", "Al", "Al", "Al", "N", "N", "N", "N", "N", "N", "N", "Al", "Al", "Al", "Al", "Al", "Al", "Al", "N", "N", "N", "N", "N", "N", "N", "Al", "Al", "Al", "Al", "Al", "Al", "Al", "Pt", "Pt", "Pt", "Pt", "Pt", "Pt", "Pt", "Pt", "Zn", "Zn", "Zn", "Zn", "Zn", "Zn", "Zn", "Zn", "Pt", "Pt", "Pt", "Pt", "Pt", "Pt", "Pt", "Pt", "Zn", "Zn", "Zn", "Zn", "Zn", "Zn", "Zn", "Zn", "Pt", "Pt", "Pt", "Pt", "Pt", "Pt", "Pt", "Pt"], "cartesian_positions_angstrom": [[-10.106, 1.752, -13.232], [-10.085, -0.938, -13.233], [-7.331, -0.946, -13.197], [-1.987, 4.434, -13.196], [-7.357, 1.752, -13.156], [-1.966, 1.75, -13.155], [-4.662, 1.745, -13.125], [-4.657, -0.95, -13.081], [-8.719, 0.405, -11.355], [-0.597, 0.401, -11.353], [-0.598, 3.109, -11.312], [-8.723, 3.113, -11.311], [-3.287, 0.428, -11.122], [-6.031, 0.427, -11.123], [-6.042, 3.053, -11.118], [-3.28, 3.054, -11.122], [-1.796, 4.475, -9.671], [-7.524, -0.902, -9.669], [-4.66, -0.975, -9.623], [-9.716, 1.733, -9.663], [-10.474, -0.958, -9.662], [-4.656, 1.704, -9.364], [-6.076, 1.805, -7.751], [-3.242, 1.805, -7.75], [-7.723, -0.89, -7.794], [-1.595, 4.489, -7.795], [-10.846, -0.909, -7.801], [-9.342, 1.78, -7.802], [-4.659, -0.892, -7.728], [-7.698, 2.656, -7.268], [-1.619, 2.656, -7.268], [-3.129, 0.041, -7.157], [-6.188, 0.041, -7.157], [-9.296, -0.011, -7.171], [-0.021, 5.369, -7.172], [-4.659, 2.744, -7.006], [-9.312, -0.007, -5.286], [-6.214, 0.002, -5.262], [-7.765, 2.68, -5.328], [-3.103, 0.002, -5.262], [-4.659, 2.715, -5.169], [-0.006, -0.007, -5.286], [-1.553, 2.68, -5.328], [-0.006, 1.792, -4.69], [-7.761, -0.912, -4.686], [-9.312, 1.792, -4.69], [-4.659, -0.87, -4.646], [-6.224, 1.796, -4.669], [-1.556, 4.468, -4.686], [-3.093, 1.796, -4.669], [0.0, 1.793, -2.781], [-7.765, -0.897, -2.781], [-9.318, 1.793, -2.781], [-4.659, -0.897, -2.781], [-6.212, 1.793, -2.781], [-1.553, 4.483, -2.781], [-3.106, 1.793, -2.781], [-9.318, 0.0, -2.193], [-6.212, 0.0, -2.193], [-7.765, 2.69, -2.193], [-3.106, 0.0, -2.193], [-4.659, 2.69, -2.193], [0.0, 0.0, -2.193], [-1.553, 2.69, -2.193], [-9.318, 0.0, -0.294], [-6.212, 0.0, -0.294], [-7.765, 2.69, -0.294], [-3.106, 0.0, -0.294], [-4.659, 2.69, -0.294], [0.0, 0.0, -0.294], [-1.553, 2.69, -0.294], [0.0, 1.793, 0.294], [-7.765, -0.897, 0.294], [-9.318, 1.793, 0.294], [-4.659, -0.897, 0.294], [-6.212, 1.793, 0.294], [-1.553, 4.483, 0.294], [-3.106, 1.793, 0.294], [0.0, 1.793, 2.193], [-7.765, -0.897, 2.193], [-9.318, 1.793, 2.193], [-4.659, -0.897, 2.193], [-6.212, 1.793, 2.193], [-1.553, 4.483, 2.193], [-3.106, 1.793, 2.193], [-9.318, 0.0, 2.781], [-6.212, 0.0, 2.781], [-7.765, 2.69, 2.781], [-3.106, 0.0, 2.781], [-4.659, 2.69, 2.781], [0.0, 0.0, 2.781], [-1.553, 2.69, 2.781], [-9.32, -0.004, 4.672], [-6.214, -0.004, 4.673], [-7.766, 2.686, 4.672], [-3.108, -0.004, 4.674], [-4.661, 2.686, 4.67], [-0.001, -0.004, 4.673], [-1.555, 2.686, 4.67], [-0.003, 1.79, 5.275], [-7.768, -0.901, 5.276], [-9.318, 1.788, 5.276], [-4.662, -0.903, 5.275], [-6.213, 1.79, 5.275], [-1.554, 4.477, 5.275], [-3.108, 1.791, 5.274], [-3.11, 1.789, 7.164], [-7.772, -0.906, 7.167], [-0.006, 1.788, 7.165], [-9.318, 1.784, 7.167], [-6.213, 1.788, 7.166], [-1.556, 4.471, 7.165], [-4.664, -0.909, 7.166], [-3.11, -0.005, 7.756], [-10.872, -2.696, 7.76], [-6.218, -0.006, 7.763], [-9.326, -0.01, 7.775], [-7.765, 2.68, 7.774], [-1.559, 2.678, 7.779], [-4.661, 2.678, 7.78], [-3.111, -0.016, 9.638], [-6.215, -0.016, 9.649], [-10.878, -2.706, 9.645], [-9.323, -0.021, 9.672], [-7.771, 2.67, 9.67], [-1.559, 2.667, 9.681], [-4.664, 2.667, 9.682], [-4.661, -0.89, 10.278], [-1.56, 4.489, 10.274], [-7.765, -0.902, 10.307], [-9.329, 1.789, 10.305], [-0.009, 1.766, 10.349], [-6.216, 1.769, 10.348], [-3.111, 1.758, 10.364], [-1.73, 0.634, 12.518], [-4.455, 0.633, 12.523], [-9.879, -2.074, 12.55], [-7.181, 0.611, 12.551], [-7.166, 3.29, 12.568], [-9.898, 0.609, 12.565], [-1.744, 3.305, 12.57], [-4.454, 3.302, 12.57], [-3.101, -0.752, 14.374], [-0.382, 4.622, 14.375], [-5.817, -0.757, 14.382], [-8.53, 1.925, 14.406], [-8.534, -0.762, 14.408], [-0.381, 1.933, 14.411], [-5.809, 1.929, 14.41], [-3.094, 1.936, 14.418], [-7.173, 3.271, 16.269], [-9.894, -2.115, 16.26], [-1.737, 0.576, 16.245], [-4.458, 0.578, 16.249], [-7.174, 0.577, 16.264], [-9.894, 0.578, 16.27], [-1.738, 3.276, 16.273], [-4.459, 3.272, 16.272], [-5.83, 1.921, 18.138], [-8.53, 1.923, 18.134], [-0.362, 4.615, 18.139], [-3.099, 4.62, 18.126], [-5.825, -0.763, 18.136], [-8.538, -0.768, 18.14], [-0.377, 1.921, 18.134], [-3.1, 1.919, 18.123], [-7.187, 3.266, 20.018], [-9.881, -2.112, 20.019], [-1.732, 0.579, 19.976], [-4.466, 0.583, 19.979], [-7.188, 0.577, 20.02], [-9.881, 0.577, 20.019], [-1.733, 3.271, 19.975], [-4.464, 3.268, 19.975]]}}, {"contact_face": "(100)", "contact_strains_percent": [4.4, -5.8], "area_angstrom2": 58.5, "formula": "Al62N56Pt31Zn27", "electron_barrier_eV": 3.19, "hole_barrier_eV": 2.42, "interface_energy_J_per_m2": 1.95, "rough_electron_barrier_at_the_opposite_face_eV": 2.67, "k_mesh": [6, 4, 1], "largest_force_eV_per_angstrom": 0.094, "relaxation_settled": true, "thickest_mixed_layer_angstrom": 0.0, "contact_atoms": 58, "contact_atoms_over_3.6_angstrom_from_the_semiconductors": 38, "structure_from_the_learned_potential": {"lattice_angstrom": [[0.0, 5.38, 0.0], [-10.871, -2.69, 0.0], [-1.271, -2.468, 35.978]], "species": ["Pt", "Pt", "Pt", "Pt", "Pt", "Pt", "Zn", "Zn", "Zn", "Zn", "Zn", "Zn", "Pt", "Pt", "Pt", "Pt", "Pt", "Pt", "Al", "Al", "Al", "Al", "Al", "Al", "N", "N", "N", "N", "N", "N", "N", "Al", "Al", "Al", "Al", "Al", "Al", "Al", "N", "N", "N", "N", "N", "N", "N", "Al", "Al", "Al", "Al", "Al", "Al", "Al", "N", "N", "N", "N", "N", "N", "N", "Al", "Al", "Al", "Al", "Al", "Al", "Al", "N", "N", "N", "N", "N", "N", "N", "Al", "Al", "Al", "Al", "Al", "Al", "Al", "N", "N", "N", "N", "N", "N", "N", "Al", "Al", "Al", "Al", "Al", "Al", "Al", "N", "N", "N", "N", "N", "N", "N", "Al", "Al", "Al", "Al", "Al", "Al", "Al", "N", "N", "N", "N", "N", "N", "N", "Al", "Al", "Al", "Al", "Al", "Al", "Al", "N", "N", "N", "N", "N", "N", "N", "Al", "Al", "Al", "Al", "Al", "Al", "Al", "Pt", "Pt", "Pt", "Pt", "Pt", "Pt", "Zn", "Pt", "Zn", "Zn", "Zn", "Zn", "Zn", "Zn", "Zn", "Zn", "Pt", "Pt", "Pt", "Pt", "Pt", "Pt", "Zn", "Zn", "Zn", "Zn", "Zn", "Zn", "Pt", "Pt", "Pt", "Pt", "Pt", "Pt", "Zn", "Zn", "Zn", "Zn", "Zn", "Zn"], "cartesian_positions_angstrom": [[-7.516, 3.028, -13.945], [-7.519, 0.337, -13.947], [-0.246, 0.338, -13.919], [-3.908, 3.027, -13.944], [-3.91, 0.337, -13.944], [-0.243, 3.027, -13.927], [-2.041, 4.374, -12.55], [-2.041, 1.685, -12.552], [-5.744, -1.005, -12.541], [-5.746, 1.684, -12.535], [-9.313, -0.997, -12.519], [-9.311, 1.68, -12.517], [-3.907, 3.034, -11.059], [-3.866, 0.343, -11.057], [-0.19, 0.359, -10.936], [-0.248, 2.997, -10.932], [-7.58, 3.051, -10.926], [-7.527, 0.308, -10.921], [-9.324, 1.655, -9.692], [-5.887, 1.704, -9.706], [-1.877, 4.395, -9.707], [-2.385, 1.702, -9.644], [-5.385, -0.989, -9.641], [-9.342, -1.037, -9.358], [-9.319, 1.787, -7.786], [-6.148, 1.779, -7.813], [-1.616, 4.469, -7.813], [-2.979, 1.778, -7.809], [-4.785, -0.912, -7.806], [-10.734, -0.889, -7.747], [-7.901, -0.888, -7.746], [-7.746, 2.707, -7.216], [-0.02, 0.016, -7.212], [-4.596, 2.676, -7.203], [-3.169, -0.014, -7.204], [-1.448, 2.682, -7.167], [-6.317, -0.008, -7.166], [-9.317, 0.05, -7.005], [-9.318, 0.023, -5.177], [-6.227, -0.001, -5.283], [-7.755, 2.682, -5.304], [-3.125, -0.008, -5.31], [-4.64, 2.682, -5.309], [-0.011, -0.007, -5.303], [-1.538, 2.688, -5.284], [-0.003, 1.784, -4.66], [-7.762, -0.906, -4.66], [-9.318, 1.819, -4.654], [-4.668, -0.903, -4.681], [-6.206, 1.792, -4.68], [-1.56, 4.482, -4.68], [-3.097, 1.787, -4.681], [0.0, 1.793, -2.781], [-7.765, -0.897, -2.781], [-9.318, 1.793, -2.781], [-4.659, -0.897, -2.781], [-6.212, 1.793, -2.781], [-1.553, 4.483, -2.781], [-3.106, 1.793, -2.781], [-9.318, 0.0, -2.193], [-6.212, 0.0, -2.193], [-7.765, 2.69, -2.193], [-3.106, 0.0, -2.193], [-4.659, 2.69, -2.193], [0.0, 0.0, -2.193], [-1.553, 2.69, -2.193], [-9.318, 0.0, -0.294], [-6.212, 0.0, -0.294], [-7.765, 2.69, -0.294], [-3.106, 0.0, -0.294], [-4.659, 2.69, -0.294], [0.0, 0.0, -0.294], [-1.553, 2.69, -0.294], [0.0, 1.793, 0.294], [-7.765, -0.897, 0.294], [-9.318, 1.793, 0.294], [-4.659, -0.897, 0.294], [-6.212, 1.793, 0.294], [-1.553, 4.483, 0.294], [-3.106, 1.793, 0.294], [0.0, 1.793, 2.193], [-7.765, -0.897, 2.193], [-9.318, 1.793, 2.193], [-4.659, -0.897, 2.193], [-6.212, 1.793, 2.193], [-1.553, 4.483, 2.193], [-3.106, 1.793, 2.193], [-9.318, 0.0, 2.781], [-6.212, 0.0, 2.781], [-7.765, 2.69, 2.781], [-3.106, 0.0, 2.781], [-4.659, 2.69, 2.781], [0.0, 0.0, 2.781], [-1.553, 2.69, 2.781], [-9.321, -0.001, 4.684], [-6.212, 0.001, 4.681], [-7.764, 2.691, 4.681], [-3.102, 0.001, 4.689], [-4.656, 2.688, 4.684], [-0.004, 0.001, 4.689], [-1.553, 2.689, 4.685], [-0.004, 1.795, 5.274], [-7.765, -0.895, 5.263], [-9.318, 1.794, 5.261], [-4.658, -0.896, 5.26], [-6.212, 1.795, 5.263], [-1.553, 4.477, 5.277], [-3.103, 1.796, 5.274], [-4.659, -0.894, 7.161], [-9.317, 1.796, 7.161], [-7.763, -0.891, 7.169], [-6.213, 1.799, 7.169], [-3.102, 1.798, 7.189], [-0.003, 1.798, 7.19], [-1.552, 4.466, 7.194], [-7.771, 2.695, 7.739], [-6.206, 0.005, 7.738], [-3.11, -0.003, 7.745], [-9.312, 0.01, 7.747], [-10.866, 2.687, 7.745], [-4.664, 2.7, 7.747], [-1.553, 2.677, 7.794], [-7.79, 2.699, 9.655], [-6.188, 0.008, 9.654], [-3.106, -0.005, 9.647], [-0.001, 5.374, 9.648], [-9.295, 0.016, 9.663], [-4.682, 2.706, 9.664], [-1.553, 2.655, 9.781], [-6.23, 1.812, 10.269], [-1.554, 4.498, 10.264], [-7.748, -0.878, 10.27], [-10.797, -0.918, 10.302], [-3.18, 1.772, 10.302], [-9.33, 1.808, 10.325], [-4.648, -0.882, 10.324], [-6.979, 3.299, 12.463], [-6.983, 0.61, 12.465], [-4.041, 0.651, 12.558], [-9.918, -2.045, 12.556], [-3.885, 3.343, 12.621], [-10.08, 0.646, 12.622], [-1.55, 2.27, 12.605], [-1.546, 5.006, 12.703], [-5.602, 1.958, 14.175], [-5.642, -0.758, 14.181], [-8.36, -0.734, 14.175], [-8.32, 1.932, 14.18], [-3.104, 4.576, 14.82], [-10.865, 1.886, 14.817], [-3.112, 1.881, 14.846], [-10.857, -0.809, 14.842], [-5.016, 3.265, 16.289], [-8.952, -2.119, 16.271], [-1.547, 0.539, 16.394], [-5.017, 0.572, 16.276], [-8.952, 0.574, 16.283], [-1.548, 3.231, 16.402], [-3.348, 1.904, 17.817], [-6.978, 1.913, 17.474], [-10.614, 1.905, 17.812], [-3.349, -0.784, 17.816], [-6.981, -0.777, 17.474], [-10.614, -0.785, 17.814], [-5.234, 3.248, 19.134], [-8.715, -2.131, 19.117], [-1.546, 0.56, 19.241], [-5.237, 0.559, 19.129], [-8.717, 0.559, 19.122], [-1.546, 3.251, 19.255], [-3.395, 1.905, 20.611], [-6.98, 1.905, 20.585], [-10.552, 1.906, 20.594], [-3.394, -0.783, 20.611], [-6.979, -0.785, 20.585], [-10.552, -0.784, 20.593]]}, "structure_relaxed_in_r2scan": {"lattice_angstrom": [[0.0, 5.38, 0.0], [-10.871, -2.69, 0.0], [-1.284, -2.476, 35.923]], "species": ["Pt", "Pt", "Pt", "Pt", "Pt", "Pt", "Zn", "Zn", "Zn", "Zn", "Zn", "Zn", "Pt", "Pt", "Pt", "Pt", "Pt", "Pt", "Al", "Al", "Al", "Al", "Al", "Al", "N", "N", "N", "N", "N", "N", "N", "Al", "Al", "Al", "Al", "Al", "Al", "Al", "N", "N", "N", "N", "N", "N", "N", "Al", "Al", "Al", "Al", "Al", "Al", "Al", "N", "N", "N", "N", "N", "N", "N", "Al", "Al", "Al", "Al", "Al", "Al", "Al", "N", "N", "N", "N", "N", "N", "N", "Al", "Al", "Al", "Al", "Al", "Al", "Al", "N", "N", "N", "N", "N", "N", "N", "Al", "Al", "Al", "Al", "Al", "Al", "Al", "N", "N", "N", "N", "N", "N", "N", "Al", "Al", "Al", "Al", "Al", "Al", "Al", "N", "N", "N", "N", "N", "N", "N", "Al", "Al", "Al", "Al", "Al", "Al", "Al", "N", "N", "N", "N", "N", "N", "N", "Al", "Al", "Al", "Al", "Al", "Al", "Al", "Pt", "Pt", "Pt", "Pt", "Pt", "Pt", "Zn", "Pt", "Zn", "Zn", "Zn", "Zn", "Zn", "Zn", "Zn", "Zn", "Pt", "Pt", "Pt", "Pt", "Pt", "Pt", "Zn", "Zn", "Zn", "Zn", "Zn", "Zn", "Pt", "Pt", "Pt", "Pt", "Pt", "Pt", "Zn", "Zn", "Zn", "Zn", "Zn", "Zn"], "cartesian_positions_angstrom": [[-7.521, 3.024, -13.912], [-7.524, 0.339, -13.919], [-0.242, 0.336, -13.888], [-3.895, 3.029, -13.92], [-3.9, 0.339, -13.917], [-0.245, 3.03, -13.902], [-2.046, 4.365, -12.521], [-2.031, 1.684, -12.533], [-5.752, -1.008, -12.528], [-5.739, 1.679, -12.515], [-9.315, -0.997, -12.508], [-9.316, 1.677, -12.482], [-3.925, 3.02, -11.04], [-3.861, 0.33, -11.038], [-0.198, 0.365, -10.914], [-0.239, 3.0, -10.922], [-7.582, 3.053, -10.902], [-7.525, 0.306, -10.901], [-9.323, 1.657, -9.681], [-5.888, 1.708, -9.699], [-1.878, 4.396, -9.701], [-2.394, 1.702, -9.641], [-5.38, -0.984, -9.634], [-9.354, -1.038, -9.351], [-9.32, 1.79, -7.768], [-6.15, 1.783, -7.797], [-1.615, 4.47, -7.797], [-2.979, 1.779, -7.792], [-4.786, -0.909, -7.79], [-10.734, -0.888, -7.715], [-7.899, -0.885, -7.711], [-7.748, 2.708, -7.219], [-0.02, 0.015, -7.215], [-4.595, 2.678, -7.212], [-3.17, -0.013, -7.213], [-1.449, 2.684, -7.171], [-6.317, -0.003, -7.167], [-9.316, 0.055, -7.007], [-9.318, 0.025, -5.165], [-6.226, 0.0, -5.27], [-7.754, 2.682, -5.289], [-3.125, -0.008, -5.3], [-4.639, 2.682, -5.3], [-0.011, -0.008, -5.288], [-1.538, 2.689, -5.273], [-0.003, 1.785, -4.672], [-7.762, -0.905, -4.674], [-9.318, 1.82, -4.662], [-4.668, -0.903, -4.693], [-6.204, 1.792, -4.69], [-1.561, 4.481, -4.69], [-3.097, 1.786, -4.694], [0.0, 1.793, -2.781], [-7.765, -0.897, -2.781], [-9.318, 1.793, -2.781], [-4.659, -0.897, -2.781], [-6.212, 1.793, -2.781], [-1.553, 4.483, -2.781], [-3.106, 1.793, -2.781], [-9.318, 0.0, -2.193], [-6.212, 0.0, -2.193], [-7.765, 2.69, -2.193], [-3.106, 0.0, -2.193], [-4.659, 2.69, -2.193], [0.0, 0.0, -2.193], [-1.553, 2.69, -2.193], [-9.318, 0.0, -0.294], [-6.212, 0.0, -0.294], [-7.765, 2.69, -0.294], [-3.106, 0.0, -0.294], [-4.659, 2.69, -0.294], [0.0, 0.0, -0.294], [-1.553, 2.69, -0.294], [0.0, 1.793, 0.294], [-7.765, -0.897, 0.294], [-9.318, 1.793, 0.294], [-4.659, -0.897, 0.294], [-6.212, 1.793, 0.294], [-1.553, 4.483, 0.294], [-3.106, 1.793, 0.294], [0.0, 1.793, 2.193], [-7.765, -0.897, 2.193], [-9.318, 1.793, 2.193], [-4.659, -0.897, 2.193], [-6.212, 1.793, 2.193], [-1.553, 4.483, 2.193], [-3.106, 1.793, 2.193], [-9.318, 0.0, 2.781], [-6.212, 0.0, 2.781], [-7.765, 2.69, 2.781], [-3.106, 0.0, 2.781], [-4.659, 2.69, 2.781], [0.0, 0.0, 2.781], [-1.553, 2.69, 2.781], [-9.32, -0.0, 4.678], [-6.21, 0.002, 4.675], [-7.763, 2.692, 4.675], [-3.1, 0.003, 4.683], [-4.654, 2.69, 4.678], [-0.003, 0.003, 4.683], [-1.552, 2.69, 4.678], [-0.004, 1.797, 5.281], [-7.764, -0.894, 5.268], [-9.318, 1.795, 5.265], [-4.656, -0.895, 5.266], [-6.209, 1.796, 5.268], [-1.552, 4.476, 5.283], [-3.1, 1.797, 5.282], [-4.655, -0.893, 7.156], [-9.316, 1.797, 7.154], [-7.762, -0.89, 7.162], [-6.209, 1.8, 7.163], [-3.098, 1.8, 7.186], [-0.003, 1.8, 7.185], [-1.55, 4.466, 7.186], [-7.768, 2.695, 7.75], [-6.202, 0.005, 7.75], [-3.105, -0.002, 7.761], [-9.312, 0.011, 7.76], [-10.865, 2.687, 7.759], [-4.659, 2.701, 7.764], [-1.55, 2.681, 7.822], [-7.786, 2.695, 9.643], [-6.183, 0.005, 9.642], [-3.097, -0.006, 9.642], [0.001, 5.371, 9.64], [-9.292, 0.015, 9.656], [-4.678, 2.706, 9.661], [-1.548, 2.662, 9.782], [-6.225, 1.807, 10.272], [-1.548, 4.508, 10.304], [-7.744, -0.881, 10.272], [-10.796, -0.922, 10.313], [-3.171, 1.77, 10.321], [-9.327, 1.809, 10.338], [-4.642, -0.878, 10.34], [-6.989, 3.298, 12.441], [-7.002, 0.608, 12.434], [-4.087, 0.618, 12.52], [-9.892, -2.023, 12.524], [-3.859, 3.306, 12.618], [-10.093, 0.67, 12.613], [-1.53, 2.329, 12.713], [-1.548, 5.092, 12.708], [-5.617, 1.953, 14.145], [-5.644, -0.774, 14.158], [-8.351, -0.726, 14.159], [-8.323, 1.932, 14.168], [-3.111, 4.568, 14.81], [-10.857, 1.885, 14.818], [-3.139, 1.863, 14.837], [-10.827, -0.816, 14.848], [-5.031, 3.253, 16.263], [-8.93, -2.119, 16.253], [-1.554, 0.53, 16.356], [-5.041, 0.563, 16.245], [-8.938, 0.573, 16.265], [-1.553, 3.218, 16.365], [-3.354, 1.897, 17.792], [-6.981, 1.905, 17.479], [-10.623, 1.9, 17.792], [-3.356, -0.793, 17.793], [-6.98, -0.786, 17.48], [-10.62, -0.794, 17.791], [-5.243, 3.243, 19.11], [-8.72, -2.138, 19.098], [-1.553, 0.559, 19.211], [-5.247, 0.554, 19.105], [-8.722, 0.551, 19.1], [-1.553, 3.247, 19.221], [-3.403, 1.902, 20.581], [-6.991, 1.897, 20.574], [-10.562, 1.896, 20.565], [-3.4, -0.792, 20.579], [-6.987, -0.794, 20.574], [-10.564, -0.789, 20.566]]}}], "notes_on_the_results": {"known_limit": "This design's search didn't favour stoichiometric faces.", "notes": ["the chemical potentials given are in the middle of the range that the two crystals allow; the search could add or remove atoms at those, as if from a reservoir, and the interface energy includes what that gained; had the two crystals been their only source, with pure elements left over, the same cells would give about 3.2 J/m², or less if those elements reacted in turn"]}, "run_times": ["structure search with the learned potential PET-MAD, 5 runs (77 to 212 atoms): 487 to 1,073 s each on 16 vCPUs (AMD EPYC, Intel Xeon).", "r²SCAN relaxation in our DFT code, 4 runs (77 to 188 atoms): 172 to 372 s each on 16 vCPUs (AMD EPYC).", "r²SCAN single point in our DFT code (188 atoms): 926 s on 16 vCPUs (AMD EPYC).", "r²SCAN single point in our DFT code, 3 runs (77 to 176 atoms): 81 to 293 s each on 16 vCPUs (AMD EPYC)."]}